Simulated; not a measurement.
{"formula": "TiS", "space_group": "P-6m2", "property": "pair of antisites", "of": {"defect": "S and Ti on each other's sites", "ends_as": "another defect, in which an exchanged atom lies far from the site that it was given", "charge": 0}, "method": {"name": "r²SCAN supercell, relaxed in a fixed cell", "program": "dft", "known_error": "It wasn't checked against measurement; in seven tests a larger cell changed it by up to 0.34 eV, and may change it by more where the two atoms aren't neighbours or leave their sites."}, "notes": ["Two nearby atoms of unlike elements, from among S and Ti, were exchanged in a supercell of 54 atoms that repeats every 9.6 Å, and all atoms were relaxed in the fixed cell."], "values": {"energy_to_exchange_two_nearby_atoms_eV": 10.72}, "structure": {"cell": {"a": 3.266, "c": 3.212}, "sites": [["Ti", "1a", 0, 0, 0], ["S", "1d", "1/3", "2/3", 0.5]], "relaxed_in": "r²SCAN", "starting_structure": "a calculated one from the Materials Project"}, "ground_state": {"method": "r²SCAN", "program": "dft", "energy_above_hull_meV_per_atom": 0, "magnetic_order": "none"}, "notes_on_the_results": {"notes": ["The cheapest pair that stays exchanged is S–Ti (4.10 Å), whose exchange takes 10.72 eV.", "The exchanged S ends 1.5 Å from the site that it was given, so the energy is that of what the swap turns into, and not of a plain pair of antisites. The distances that shorten by 0.4 Å or more, to under 3.6 Å, are 2 S–Ti from 3.27 to 2.27 Å, 1 S–Ti from 4.10 to 2.37 Å, 1 Ti–Ti from 4.10 to 3.22 Å, 2 S–Ti from 3.27 to 2.71 Å and 1 S–S from 4.10 to 2.88 Å. Besides, 1 S and 1 Ti move by 0.9 to 1.5 Å.", "It has a moment of 1.08 μB.", "A learned potential (PET-OMat) gave DFT its first guess. It also pushed the atoms around this pair to look for other minima, and the lowest that it reached in that way led DFT to a higher form. Also relaxed: S–Ti (4.10 Å) from a pushed guess, 0.59 eV higher. S–Ti (2.48 Å) doesn't count, since on relaxing one of the two atoms goes back to its own site. The relaxation kept any symmetry that the pair has, which may be all that stops its atoms from going back."]}, "run_times": {"this_property": ["The learned potential PET-OMat, relaxations of a supercell with an antisite pair, 2 runs (54 atoms, 1 defect position): 29 to 37 s each on 16 vCPUs.", "r²SCAN relaxation in a fixed cell, 7 runs (54 atoms, 3×3×3 k-mesh): from 2.5 min (7 steps) to 15 min (spin-polarised, 3 steps) on 16 vCPUs (AMD EPYC), summing to 41 min.", "r²SCAN single point, 4 runs (54 atoms, spin-polarised): from 1.9 min (3×3×3 k-mesh) to 40 min (6×6×6 k-mesh) on 16 vCPUs (AMD EPYC), summing to 70 min.", "r²SCAN single point, 2 runs (2 atoms): 1 s (9×9×9 k-mesh) and 3 s (18×18×18 k-mesh) on 4 vCPUs (AMD EPYC).", "r²SCAN single point (54 atoms, 3×3×3 k-mesh, spin-polarised): 6.5 min on 32 vCPUs (AMD EPYC).", "Together these used 33 vCPU-hours.", "Its runs, timed or not, include those on the perfect crystal."]}}